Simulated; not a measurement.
{"formula": "AgInPoSe", "space_group": "I2_12_12_1", "property": "relaxed structure and formation energy", "method": {"name": "r²SCAN+rVV10", "program": "our DFT code", "known_error": "On compounds with a large volume per atom in our tests, it missed measured formation enthalpies by 0.06 eV per atom and volumes by 1.7% on average."}, "notes": ["A learned potential took the relaxation's first steps, and DFT finished it. No distortion of lower symmetry was looked for, except any that an order of spins or orbitals brings, so the crystal may be unstable against one.", "The values with spin–orbit coupling rest on a further run, with no atom moved. All the others leave it out. In our tests on six compounds, our DFT code and VASP differed by 0.01 eV per atom on average in the coupling's effect on the formation energy.", "The hull is built from a list of measured and predicted phases of these elements, in the same method. Most of those were relaxed by a learned potential and then loosely by DFT, which in a few left the potential's cell as it was.", "In our tests the cohesive energies of 22 transition metals missed by 0.4 eV per atom on average, and a compound carries its elements' errors in proportion.", "Without spin–orbit coupling, which lowers free atoms of Tl, Pb, Bi and Po, the cohesive energy is too high.", "The density takes Po's mass number as 209.", "Our list of phases has no other structure of this formula, so none was compared.", "Nearly all the compounds of Po from which the hull is built are copies of like elements' compounds, so a missing competing phase is likelier than usual.", "Polonium has no stable isotope, so this crystal is radioactive.", "r²SCAN+rVV10 puts Cu's and Ag's filled d levels too high, so such a compound's gap is typically 0.6 to 1.1 eV too narrow, and can close."], "caution": "Some of these results are doubtful; see the notes after them.", "values": {"formation_energy_eV_per_atom": -0.301, "energy_above_hull_meV_per_atom": 43, "cohesive_energy_eV_per_atom": 3.04, "band_gap_eV": 0.0, "states_at_fermi_level_per_eV_per_atom": 0.001, "unenhanced_sommerfeld_coefficient_mJ_per_K2_per_mol_of_atoms": 0.003, "density_g_per_cm3": 6.72, "volume_Å3_per_atom": 31.53, "magnetic_order": "none", "formation_energy_with_spin_orbit_eV_per_atom": -0.265, "band_gap_with_spin_orbit_eV": 0.0, "states_at_fermi_level_with_spin_orbit_per_eV_per_atom": 0.002, "dimensions_of_bonding": 3, "is_polar": false, "nearest_neighbours_Å": {"Ag–Se": 2.62, "In–Se": 2.64, "In–Po": 2.86}, "neighbours": {"Ag": "2 Se at 2.62 Å (129° apart) and 2 Po at 2.90 Å", "In": "2 Se at 2.64 Å and 2 Po at 2.86 Å", "Po": "2 In at 2.86 Å and 2 Ag at 2.90 Å", "Se": "2 Ag at 2.62 Å and 2 In at 2.64 Å [SeAg₂In₂ tetrahedron, angles 94 to 118°]"}, "shortest_distances_of_other_pairs_Å": {"Ag–Ag": 3.83}, "lowest_mixture_of_other_formulas": [{"formula": "AgIn5Se8", "space_group": "F-43m", "share_of_atoms": 0.438, "formation_energy_eV_per_atom": -0.63, "structure_is_by_analogy": true}, {"formula": "In2Po5", "space_group": "C2/m", "share_of_atoms": 0.328, "formation_energy_eV_per_atom": -0.21, "structure_is_by_analogy": true}, {"formula": "Ag", "share_of_atoms": 0.219}, {"formula": "Po", "space_group": "P3_221", "share_of_atoms": 0.016, "formation_energy_eV_per_atom": -0.024, "lies_below_the_elements_reference": true, "structure_is_by_analogy": true}], "energy_above_that_mixture_meV_per_atom": 43}, "structure": {"cell": {"a": 6.172, "b": 6.543, "c": 12.492}, "sites": [["Ag", "4c", 0, 0.25, 0.091], ["In", "4c", 0, 0.25, 0.6244], ["Po", "4a", 0.7825, 0, 0.25], ["Se", "4b", 0.25, 0.9766, 0]], "relaxed_in": "r²SCAN+rVV10", "before_relaxation": {"source": "a guess, made by putting other elements into another crystal's structure, with its cell estimated from like compounds, by learned potentials and a fit to DFT's volumes", "space_group": "I2_12_12_1", "cell": {"a": 6.382, "b": 6.461, "c": 12.497}, "sites": [["Ag", "4c", 0, 0.25, 0.095], ["In", "4c", 0, 0.25, 0.6231], ["Po", "4a", 0.7718, 0, 0.25], ["Se", "4b", 0.25, 0.9779, 0]]}}, "notes_on_the_results": {"notes": ["The states at the Fermi level are averaged over about 0.1 eV. The mesh of k-points doesn't resolve so few, so they and the Sommerfeld coefficient are only rough.", "The formation energy is relative to fcc Ag, fcc In, simple cubic Po and trigonal Se.", "The AgIn₅Se₈ in the mixture lies 6 meV per atom below a measured form, which is in space group P-42m (COD 1509418).", "The relaxed crystal is itself among the listed phases, one built by analogy with a form of AgInTeSe.", "No moments survive from a start with parallel spins.", "Any gap is under 0.05 eV, as the valence and conduction bands touch or nearly do.", "With spin–orbit coupling it has no gap, as the valence and conduction bands touch."]}, "run_times": {"relaxation_and_ground_state": ["The learned potential PET-MAD, first guess at the structure, which DFT may not use (8 atoms): 10 s on 4 vCPUs (AMD EPYC).", "Our DFT code, r²SCAN+rVV10 single point, 3 runs (8 atoms): from 15 s (128 k-points, light settings) to 51 s (32 k-points, spin-polarised) on 4 vCPUs (AMD EPYC), summing to 1.8 min.", "Our DFT code, r²SCAN+rVV10 single point (8 atoms, 360 k-points): 20 s on 16 vCPUs (AMD EPYC).", "Our DFT code, r²SCAN+rVV10 relaxation (8 atoms, 147 k-points, 10 steps): 2.7 min on 16 vCPUs (Intel Xeon).", "Our DFT code, r²SCAN+rVV10 single point with band energies, 2 runs (8 atoms, 200 k-points): 38 s (bands at 169 k-points) and 77 s (bands at 520 k-points) on 16 vCPUs (Intel Xeon).", "Our DFT code, r²SCAN+rVV10 single point with band energies (8 atoms, 200 k-points, bands at 4 k-points): 40 s on 4 vCPUs (AMD EPYC).", "Our DFT code, r²SCAN+rVV10 single point with density of states (8 atoms, 75 k-points, 600-point k-mesh for the density of states): 24 s on 16 vCPUs (AMD EPYC).", "Our DFT code, r²SCAN+rVV10+SOC single point with density of states (8 atoms, 75 k-points, 600-point k-mesh for the density of states): 2.3 min on 16 vCPUs (Intel Xeon).", "Our DFT code, r²SCAN+rVV10+SOC single point with band energies, 2 runs (8 atoms, 75 k-points): 47 s (bands at 7 k-points) and 3.7 min (with a search for the band edges over many further k-points) on 16 vCPUs (Intel Xeon).", "Together these used 3.4 vCPU-hours."]}}